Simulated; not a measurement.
{"formula": "RbF", "space_group": "Fm-3m", "property": "the optical frequencies, with the atoms that move in each", "method": {"name": "lattice dynamics at Γ, starting from the crystal as relaxed in LDA", "program": "our DFT code", "run_in": "LDA", "as_run": ["Our DFT code calculated the vibrations at Γ by perturbation theory in LDA, for the relaxed crystal."], "in_general": "The harmonic frequencies at the zone centre of the primitive cell are calculated in the ground state's own method and magnetic order, for a metal or an insulator. They leave out the longitudinal shift, anharmonicity and the rest of the zone, so they can't show that a crystal is stable. Against 15 or more crystals' measurements, r²SCAN's and HSE06's highest frequency was typically 2 or 3% off, more if soft. Our DFT code gives the force constants, or VASP the forces on displaced atoms, from which our own scripts take them. The scripts impose the crystal's symmetry and the acoustic sum rule, and find the modes."}, "notes": ["Our DFT code calculated the vibrations at Γ by perturbation theory in LDA, for the relaxed crystal."], "values": {"lowest_optical_vibration_at_Γ_in_cm⁻¹": 172, "highest_vibration_at_Γ_without_the_longitudinal_shift_in_cm⁻¹": 172}, "structure": {"cell": {"a": 5.464}, "sites": [["Rb", "4a", 0, 0, 0], ["F", "4b", 0.5, 0.5, 0.5]], "relaxed_in": "LDA", "starting_structure": "a measured one from the Crystallography Open Database"}, "notes_on_the_results": {"notes": ["Optical vibrations at Γ in cm⁻¹: 172 (×3). Its kinetic energy is 82% F and 18% Rb. In a polar crystal these are the transverse frequencies.", "Each element's frequency in cm⁻¹, if one of its atoms moved in every primitive cell, all in step, with the other atoms held, as a root mean square over sites and directions: Rb 73 and F 156. That leaves out the forces between an atom and its own copies, the nearest 3.9 Å away, so an atom that moved alone could be far faster. The root mean square of all the frequencies at Γ, with the three acoustic ones as zero, is 122 cm⁻¹."]}, "run_times": {"this_calculation": ["Our DFT code, LDA DFPT Γ-point phonons with their ground state (2 atoms, 6×6×6 k-mesh): 1 s on 4 vCPUs (Intel Xeon)."]}}